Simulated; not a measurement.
{"formula": "ScNbIr2Sb2", "space_group": "Pmn2_1", "property": "Bader charges", "method": {"name": "r²SCAN, with Bader's analysis of the density", "program": "our DFT code", "known_error": "In our tests on over 100 crystals, our DFT code's and VASP's mean charges of an element differed by 0.01 e in the median, and by about 0.3 e at most, in perchlorates, where our DFT code's match a calculation with all the electrons."}, "notes": ["Sites are numbered by element in the order of the structure's list, and are given only where an element's atoms differ by 0.05 e or more.", "A Bader charge is not an oxidation state: in a salt it's usually smaller, and in an alloy it also counts how the atoms share the space.", "Our own script averages the atoms' charges, and gives any maximum of the density on a bond between two like atoms of a non-metal or metalloid to those atoms.", "The values leave out spin–orbit coupling."], "caution": "The crystal's structure or ground state is in some doubt; see the notes after the results.", "structure": {"cell": {"a": 4.424, "b": 8.835, "c": 6.245}, "sites": [["Sc", "2a", 0, 0.1246, 0], ["Nb", "2a", 0, 0.6238, 0.0133], ["Ir", "2a", 0, 0.3851, 0.2717], ["Ir", "2a", 0, 0.8622, 0.2421], ["Sb", "2a", 0, 0.1197, 0.4971], ["Sb", "2a", 0, 0.6308, 0.5179]], "relaxed_in": "r²SCAN", "starting_structure": "a calculated one from the Open Quantum Materials Database"}, "values": {"mean_charges_e": {"Sc": 1.61, "Nb": 1.44, "Ir": -1.59, "Sb": 0.06}, "charges_of_unlike_sites_e": {"Ir1": -1.54, "Ir2": -1.63, "Sb1": 0.0, "Sb2": 0.12}, "mean_basin_volumes_Å3": {"Sc": 11.0, "Nb": 14.7, "Ir": 24.6, "Sb": 23.6}}, "ground_state": {"method": "r²SCAN", "program": "our DFT code", "energy_above_hull_meV_per_atom": 0, "magnetic_order": "none"}, "notes_on_the_results": {"notes": ["The remaining notes are on the crystal's structure and ground state.", "Without spin–orbit coupling, a narrow gap in r²SCAN of a compound of Sb, Te, Hg or Tl can be too wide as well as too narrow."]}, "run_times": {"this_property": ["Our DFT code, r²SCAN single point with Bader charges (12 atoms, 144 k-points): 44 s on 4 vCPUs (AMD EPYC)."]}}